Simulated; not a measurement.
{"formula": "CuAuTe2", "space_group": "I-42d", "property": "optical response and colour of a metal", "method": {"name": "r²SCAN+rVV10", "program": "dft", "known_error": "In our tests on 21 metals, its reflectance near 633 nm missed the measured one by 4 percentage points in the median, but by 19 to 28 in copper, TiN and AuAl₂, and in an earlier test by 38 in VN."}, "notes": ["The spectrum is that of independent particles, without local fields or spin–orbit coupling. The free electrons' damping isn't calculated, but taken as 0.1 eV. The transitions between bands are smeared by 0.1 eV, and their lifetimes, which would smooth peaks and dips, are left out.", "A reflectance is a flat surface's at normal incidence, and the colour is that of its mirror reflection in daylight. They and ε are means over polarisations. The film is free-standing and has that mean ε, and the sunlight is AM1.5G. The sphere is far smaller than the wavelength, and a value for a range is a mean over photon energy. The dip is the lowest clear local minimum from 390 to 750 nm, and its place is only rough.", "The lowest plasmon is taken as the first energy at which ε₁ rises through zero with an ε₂ under 2, or under 5 if that zero is sharp. The strongest peak of energy loss can lie far higher."], "values": {"unscreened_plasma_energy_of_free_electrons_eV": 4.75, "least_unscreened_plasma_energy_over_polarisations_eV": 4.66, "polarisation_of_plasmon_and_onset": "none, as they are those of the mean ε", "lowest_plasmon_eV": 2.61, "interband_onset_eV": null, "width_of_clear_window_above_plasmon_eV": 0.3, "reflectance_percent": {"450 nm": 5, "550 nm": 68, "633 nm": 82, "650 nm": 82}, "permittivity_at_633_nm": {"ε1": -6.3, "ε2": 2.0}, "dip_in_reflectance": {"wavelength_nm": 450, "reflectance_percent": 5}, "interband_ε2": {"0.5 eV": 44, "0.75 eV": 25, "1 eV": 15, "1.25 eV": 7.2, "1.5 eV": 4.1, "2 eV": 1.5, "3 eV": 1.1, "5 eV": 10}, "plasmonic_quality_−ε1/ε2_at_633_nm": 3.2, "colour_CIELAB": {"L*": 85, "a*": -5, "b*": 76, "C*": 76}, "sunlight_absorbed_by_an_opaque_piece_percent": 30, "daylight_through_a_10_nm_film_percent": 82, "width_of_hyperbolic_range_eV": 0.0, "absorption_of_a_small_sphere_in_water_um2_per_um3": {"400 to 700 nm": 47, "700 to 1350 nm": 4.4}, "mean_interband_ε2_from_800_to_2500_nm": 16}, "structure": {"cell": {"a": 6.066, "c": 11.616}, "sites": [["Cu", "4a", 0, 0, 0], ["Au", "4b", 0, 0, 0.5], ["Te", "8d", 0.226, 0.25, 0.125]], "relaxed_in": "r²SCAN+rVV10", "starting_structure": "a calculated one from the Alexandria database"}, "ground_state": {"method": "r²SCAN+rVV10", "program": "dft", "energy_above_hull_meV_per_atom": 96, "magnetic_order": "none"}, "notes_on_the_results": {"notes": ["The free electrons' plasma energy is 4.75 eV (4.7 across c and 4.9 along c). With the transitions between bands, the lowest plasmon lies at 2.61 eV, where the mean ε₁ rises through zero and ε₂, with the free electrons' part, is 0.93. By axis, the lowest plasmons are: 2.57 eV across c and 2.68 eV along c.", "Up to 8 eV, the mean ε₂ of the transitions between bands has a local peak of 10 at 5.2 eV. It is already over 1 at 0.3 eV, the lowest energy that is looked at, so no onset is given. But it falls under 1 higher up. Counting only energies below 5 eV, it stays there longest from 2.41 eV, and that stretch ends at 2.91 eV. It stays under 1 from the plasmon up to 2.91 eV, which is a clear window of 0.30 eV.", "At 633 nm, depending on the polarisation, it reflects 83% across c and 79% along c, a contrast of 3 points by the unrounded values.", "Between 0.5 and 5 eV, a small sphere of it in water absorbs with its most prominent peak at 2.18 eV, where its cross-section for each volume is 161 μm² per μm³ and ε is −3.4 + 1.3i for the polarisation that absorbs most. The sphere's plasmon needs ε₁ near −3.5 and a small ε₂.", "From 5.37 eV to 5.55 eV, ε₁ is negative for one polarisation and positive for another, and that is the widest of several such stretches. But to count as hyperbolic it has to be larger in size than ε₂ in both, and no such range is 0.05 eV wide. Within that stretch it comes nearest at 5.46 eV, where ε is −0.75 + 9.2i across c and 0.89 + 10i along c.", "r²SCAN+rVV10 puts the filled d bands of Cu and Au too high, so any transitions from them begin too low, in a true metal by some tenths of an eV."]}, "run_times": {"this_property": ["r²SCAN+rVV10 single point with independent-particle optics (8 atoms, 288 k-points, 144-point k-mesh for the optics, 131 bands, k·p interpolation between the k-points): 2.2 min on 4 vCPUs (Intel Xeon)."]}}